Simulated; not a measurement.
{"formula": "K2RhAgH6", "space_group": "P-3m1", "property": "electric field gradients and quadrupole couplings", "method": {"name": "r²SCAN", "program": "dft", "known_error": "In our tests on 74 crystals, 83 quadrupole couplings of various elements lay typically 10% from the measured ones, and within 25% four times in five, though small ones can be far off."}, "notes": ["The gradients are for atoms at rest. Vzz is the tensor's principal value of largest size. A coupling is the size of eQVzz/h, for the isotope's tabulated quadrupole moment Q (Stone, IAEA, INDC(NDS)-0833, 2021).", "Our tests had no ²H.", "The remaining notes are on the crystal's structure and ground state.", "The gap in r²SCAN is typically 20 to 30% too narrow, by our tests."], "structure": {"cell": {"a": 5.718, "c": 5.306}, "sites": [["K", "2d", "1/3", "2/3", 0.2126], ["Rh", "1a", 0, 0, 0], ["Ag", "1b", 0, 0, 0.5], ["H", "6i", 0.1385, 0.8615, 0.82]], "relaxed_in": "r²SCAN", "starting_structure": "a calculated one from the Alexandria database"}, "values": {"sites": {"K": {"Vzz_1e21_V_per_m2": 2.55, "asymmetry": 0.0, "Vzz_axis": "along c", "isotope": "39K", "quadrupole_coupling_size_MHz": 3.72, "highest_NQR_line_MHz": 1.86}, "Rh": {"Vzz_1e21_V_per_m2": 3.69, "asymmetry": 0.0}, "Ag": {"Vzz_1e21_V_per_m2": -20.9, "asymmetry": 0.0}, "H": {"Vzz_1e21_V_per_m2": 0.96, "asymmetry": 0.07, "isotope": "2H", "quadrupole_coupling_size_MHz": 0.067, "highest_NQR_line_MHz": 0.051}}}, "ground_state": {"method": "r²SCAN", "program": "dft", "energy_above_hull_meV_per_atom": 14, "magnetic_order": "none"}, "run_times": {"this_property": ["r²SCAN single point with electric field gradients (10 atoms, 336 k-points): 10 s on 4 vCPUs (Intel Xeon)."]}}